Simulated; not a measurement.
{"formula": "Li8Bi2Po", "space_group": "Immm", "property": "spin–orbit splittings at the band edges", "method": {"name": "r²SCAN with spin–orbit coupling", "program": "dft", "known_error": "In our tests on 11 semiconductors with no atom heavier than tellurium, r²SCAN's split-off energies were typically 5% under the measured ones (in Carrier and Wei, arXiv:cond-mat/0403409), while its gaps are usually too narrow, and its spin splittings have had only one test against measurement (Sakano et al., arXiv:1205.3005)."}, "notes": ["The bands, and so the gap, were made self-consistent with spin–orbit coupling, with no atom moved.", "The crystal has an inversion, which with time reversal keeps every level twofold, so no band's spins are split.", "Coordinates of k are in the reciprocal axes of the conventional cell.", "The remaining notes are on the crystal's structure and ground state.", "Nearly all the compounds of Po from which the hull is built are copies of like elements' compounds, so a missing competing phase is likelier than usual.", "The ground state's two gaps alone don't show whether spin–orbit coupling has inverted the bands.", "Without spin–orbit coupling, the gap in r²SCAN of a compound of Pb, Bi or Po can be far wider than the real one, as it is in PbTe and Bi₂Te₃.", "With spin–orbit coupling a gap in r²SCAN is usually too narrow, unless the bands are inverted, so it needn't be nearer the real one than the gap without."], "caution": "Some of these results are doubtful; see the notes after them.", "values": {"r²SCAN_gap_without_the_coupling_eV": 1.05, "r²SCAN_gap_with_the_coupling_eV": 0.54, "valence_top_at": "Γ", "conduction_bottom_at": "zone-boundary point k = (0, 0, 1)", "valence_spin_splitting_meV": 0, "valence_spin_splitting_coefficient_α_eV_Å": 0, "conduction_spin_splitting_meV": 0, "conduction_spin_splitting_coefficient_α_eV_Å": 0}, "structure": {"cell": {"a": 4.756, "b": 6.671, "c": 14.35}, "sites": [["Li", "4g", 0, 0.2813, 0], ["Li", "4i", 0, 0, 0.1816], ["Li", "8l", 0, 0.2342, 0.3417], ["Bi", "4j", 0.5, 0, 0.3238], ["Po", "2b", 0, 0.5, 0.5]], "relaxed_in": "r²SCAN", "starting_structure": "a guess, made by putting other elements into another crystal's structure, with its cell estimated from like compounds, by learned potentials and a fit to DFT's volumes"}, "ground_state": {"method": "r²SCAN", "program": "dft", "energy_above_hull_meV_per_atom": 17, "magnetic_order": "none"}, "notes_on_the_results": {"notes": ["In so narrow a gap the coupling may have inverted the bands, which this calculation doesn't check.", "Without the coupling, neither edge is a threefold level that lies clear of the other bands, so no split-off energy is given."]}, "run_times": {"this_property": ["r²SCAN+SOC single point with band energies (11 atoms, 48 k-points, with a search for the band edges over many further k-points): 90 s on 16 vCPUs (Intel Xeon)."]}}